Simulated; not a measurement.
{"formula": "C2H6O2N4", "space_group": "P2_1/c", "property": "refractive index and optical absorption", "method": {"name": "r²SCAN+rVV10 by independent particles, moved to HSE06's gap, without excitons, local fields, phonons or spin–orbit coupling", "program": "dft", "known_error": "In our tests on three crystals of molecules or rare-gas atoms the refractive index was 6 to 9% too high, partly because their relaxed cells are denser than the measured ones."}, "notes": ["Local fields, which are strong in a molecule or a molecular ion, would lower the index most along its bonds, and can halve the birefringence, though they hardly changed a carbonate's.", "The onsets rest on HSE06's gap, which is too narrow in such crystals, and leave out excitons, which lower a real edge and so take back much of that error, or reverse it. In our two tests, that gap lay 0.3 and 0.4 eV above the measured edge of absorption.", "The remaining notes are on the crystal's structure and ground state.", "In a crystal of molecules, the gap in r²SCAN+rVV10 was typically 35 to 45% narrower than by G₀W₀ in our tests."], "structure": {"cell": {"a": 3.509, "b": 14.182, "c": 5.042, "beta": 119.46}, "sites": [["C", "4e", 0.0946, 0.0485, 0.0063], ["H", "4e", 0.1569, 0.0648, 0.4301], ["H", "4e", 0.3125, 0.2128, 0.1107], ["H", "4e", 0.3169, 0.6857, 0.0357], ["O", "4e", 0.1328, 0.082, 0.7927], ["N", "4e", 0.2106, 0.0932, 0.2657], ["N", "4e", 0.3549, 0.1868, 0.313]], "relaxed_in": "r²SCAN+rVV10", "starting_structure": "a measured one from the Crystallography Open Database"}, "values": {"refractive_index_at_long_wavelengths": 1.74, "electronic_permittivity": 3.03, "refractive_index_at_589_nm": 1.78, "refractive_index_at_589_nm_by_polarisation": {"at 18° from a": 1.56, "along b": 1.81, "at 11° from c": 1.94}, "birefringence_at_long_wavelengths": 0.336, "birefringence_at_589_nm": 0.377, "abbe_number": 24, "onset_of_direct_absorption_at_1_per_μm_eV": 4.24, "onset_above_band_gap_eV": 0.05, "onset_of_direct_absorption_at_10_per_μm_eV": 4.36, "direct_absorption_at_589_nm_per_μm": 0, "efficiency_of_an_ideal_solar_cell_0.5_μm_thick_by_direct_absorption_percent": 0.0}, "ground_state": {"method": "r²SCAN+rVV10", "program": "dft", "energy_above_hull_meV_per_atom": 222, "magnetic_order": "none"}, "notes_on_the_results": {"notes": ["Every transition is moved up by 1.06 eV, which makes the least direct gap 4.22 eV, as in HSE06. The band gap in HSE06 is 4.19 eV, and without phonons nothing is absorbed between the two.", "The transition across r²SCAN+rVV10's least direct gap, at Γ, is weak: its Kane energy 2|p|²/m is 0.56 eV, as a mean over polarisations. The first transition at that point whose mean Kane energy is 1 eV or more lies 2.55 eV higher.", "Some polarisation reaches 1 per μm at 4.22 eV, and at 4.58 eV all of them do, a spread of 0.35 eV. The first polarisation lies along b and the last at 10° from a, 90° apart.", "Up to 11 eV, the mean ε₂, smoothed by 0.1 eV, has peaks of 3.5 at 4.9 eV, 1.5 at 7.2 eV and 2.6 at 8.7 eV.", "The remaining notes are on the crystal's structure and ground state.", "Its volume ends 7% smaller than in the measured structure from which it began. The calculation leaves out thermal and zero-point expansion."]}, "run_times": {"this_property": ["HSE06 single point with band energies (28 atoms, 24 k-points, bands at 4 k-points): 16 s on 16 vCPUs (AMD EPYC).", "r²SCAN+rVV10 single point with independent-particle optics (28 atoms, 72 k-points, 36-point k-mesh for the optics, 106 bands, k·p interpolation between the k-points): 18 s on 16 vCPUs (AMD EPYC).", "r²SCAN+rVV10 single point with independent-particle optics (28 atoms, 72 k-points, 1 k-point for the optics, 38 empty bands): 11 s on 16 vCPUs (AMD EPYC).", "Together these used 12 vCPU-minutes."]}}